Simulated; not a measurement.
{"formula": "Ba3GdLuS6", "space_group": "R-3c", "property": "electric field gradients and quadrupole couplings", "method": {"name": "r²SCAN+rVV10", "program": "dft", "known_error": "In our tests on 74 crystals, none a known magnet or with a U, 83 quadrupole couplings lay typically 10% from the measured ones, but small ones can be far off, and in four salts with nearly degenerate d orbitals Fe's Mössbauer splittings were mostly 1.6 to 3 times too large."}, "notes": ["The gradients are for atoms at rest. Vzz is the tensor's principal value of largest size. A coupling is the size of eQVzz/h, for the isotope's tabulated quadrupole moment Q (Stone, IAEA, INDC(NDS)-0833, 2021).", "Spin–orbit coupling is left out, which can move the gradients at and beside Gd and Lu. In our tests it moved some heavy elements' by next to nothing, and Bi's in Bi₂Se₃ by over half.", "The gradient at Gd is less sure than the known error says: in our tests on three metals, Gd's was 0.4 to 1.6 times the measured one.", "The gradients are those of the magnetic state, whose order, uneven filling of the orbitals or slight distortion can give a site a gradient or an asymmetry that the structure's symmetry forbids. Where it makes a site's atoms differ, the largest is given. An NQR line leaves out the hyperfine field of that order, which would split it.", "The remaining notes are on the crystal's structure and ground state.", "The gap in r²SCAN+rVV10 is typically 20 to 30% too narrow, by our tests.", "r²SCAN+rVV10 can choose the wrong magnetic order, or give one to a crystal that really has none."], "caution": "The crystal's structure or ground state is in some doubt; see the notes after the results.", "structure": {"cell": {"a": 12.154, "c": 14.005}, "sites": [["Ba", "18e", 0.3768, 0, 0.25], ["Gd", "6a", 0, 0, 0.25], ["Lu", "6b", 0, 0, 0], ["S", "36f", 0.0242, 0.1824, 0.3832]], "relaxed_in": "r²SCAN+rVV10", "starting_structure": "a guess, made by putting other elements into another crystal's structure, and relaxing or resizing it with learned potentials"}, "values": {"sites": {"Ba": {"Vzz_1e21_V_per_m2": 5.01, "asymmetry": 0.45, "isotope": "137Ba", "quadrupole_coupling_size_MHz": 28.6, "highest_NQR_line_MHz": 14.8}, "Gd": {"Vzz_1e21_V_per_m2": -17.9, "asymmetry": 0.0, "isotope": "155Gd", "quadrupole_coupling_size_MHz": 551, "highest_NQR_line_MHz": 275}, "Lu": {"Vzz_1e21_V_per_m2": -5.94, "asymmetry": 0.0, "isotope": "175Lu", "quadrupole_coupling_size_MHz": 501, "highest_NQR_line_MHz": 107}, "S": {"Vzz_1e21_V_per_m2": -1.25, "asymmetry": 0.78, "Vzz_axis": "at 13° to its shortest bond (to Lu)", "isotope": "33S", "quadrupole_coupling_size_MHz": 2.1, "highest_NQR_line_MHz": 1.15}}}, "ground_state": {"method": "r²SCAN+rVV10", "program": "dft", "energy_above_hull_meV_per_atom": 0, "magnetic_order": "ferromagnetic", "kind_of_order_is_decided_in_this_method": false}, "notes_on_the_results": {"notes": ["By Löwdin's projections, S's p orbital along the axis of Vzz holds 1.60 electrons, and the two across it 1.59 each on average. These counts move charge from anions to cations, so they compare only between sites with like neighbours, and to about 0.03 electron. In our tests an imbalance of under 0.2 electron followed the gradient poorly.", "The remaining notes are on the crystal's structure and ground state.", "The magnetic order is undecided, since the lowest states are too close to rank with confidence. The spins lie 7.0 Å or more apart and hardly couple, so they would be paramagnetic at all but the lowest temperatures.", "The gap depends on the order: in r²SCAN+rVV10 and on the same k-points, another state, with opposed spins and no net moment, has a gap that is 0.15 eV wider."]}, "run_times": {"this_property": ["r²SCAN+rVV10 single point with electric field gradients (22 atoms, 80 k-points, spin-polarised): 69 s on 16 vCPUs (Intel Xeon).", "r²SCAN+rVV10 single point (22 atoms, 80 k-points, spin-polarised): 29 s on 16 vCPUs (AMD EPYC).", "Together these used 26 vCPU-minutes."]}}